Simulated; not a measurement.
{"formula": "Ni(NO3)2·2H2O", "space_group": "P2_1/c", "property": "infrared spectrum", "method": {"name": "r²SCAN+U+rVV10 (U = 2.4 eV on Ni), from the harmonic vibrations at Γ and the Born charges, with those charges from Berry phases, and with the electronic permittivity in HSE06", "program": "dft", "known_error": "In our tests of r²SCAN on 200 measured infrared and Raman lines of 41 crystals, half of the frequencies were within 1.6% and nine in ten within 7%, soft ones worst, but no intensity was compared with a measurement; none of those tests was on a magnet."}, "notes": ["In our tests HSE06's electronic permittivity was 5% below the measured one in MnO, and 7 to 25% below PBEsol+U's in four oxides.", "By symmetry, the optical modes are 21Ag + 21Bg, seen in Raman spectra alone; and 23Au + 22Bu, seen in infrared spectra alone.", "Only a few kinds of bond are examined in naming a mode's motion, so it may also stretch others.", "The lines are at their harmonic, transverse frequencies. Stability away from Γ wasn't calculated. Intensities are areas, averaged over directions and for a mole of the formula as it's written. A relative one has the largest as 100, and is null where symmetry forbids the line. Brackets give the direction of the field that is absorbed. Only the main shares of the kinetic energy are given.", "Harmonic stretches of bonds to H lie several per cent above the real ones.", "The remaining notes are on the crystal's structure and ground state.", "In our tests on oxides of divalent Mn or Ni, the gap in r²SCAN with a U was mostly too narrow, by up to 1.8 eV.", "r²SCAN+U+rVV10 can choose the wrong magnetic order, or give one to a crystal that really has none."], "caution": "The crystal's structure or ground state is in some doubt; see the notes after the results.", "structure": {"cell": {"a": 5.606, "b": 5.816, "c": 8.325, "beta": 90.64}, "sites": [["Ni", "2a", 0, 0, 0], ["N", "4e", 0.2499, 0.1533, 0.2984], ["H", "4e", 0.2178, 0.6678, 0.1127], ["H", "4e", 0.4114, 0.7154, 0.512], ["O", "4e", 0.0468, 0.1182, 0.235], ["O", "4e", 0.2429, 0.7571, 0.51], ["O", "4e", 0.2593, 0.2284, 0.9272], ["O", "4e", 0.4323, 0.0774, 0.2406]], "relaxed_in": "r²SCAN+U+rVV10 (U = 2.4 eV on Ni)", "starting_structure": "a calculated one from the Materials Project"}, "values": {"infrared_active_lines": 45, "strongest_line_cm-1": 1280, "its_intensity_km_per_mol": 2072, "total_intensity_km_per_mol": 9247, "highest_polar_longitudinal_frequency_cm-1": 3681, "lines": [{"frequency_cm-1": 89, "symmetry": "Ag", "relative_intensity": null, "raman_active": true, "kinetic_energy": "O 79%, N 20%", "motion": "shifts NO₃ groups"}, {"frequency_cm-1": 105, "symmetry": "Ag", "relative_intensity": null, "raman_active": true, "kinetic_energy": "O 98%", "motion": "turns NO₃ groups"}, {"frequency_cm-1": 107, "symmetry": "Au (∥ b)", "relative_intensity": 0, "raman_active": false, "kinetic_energy": "O 92%", "motion": "turns NO₃ groups"}, {"frequency_cm-1": 117, "symmetry": "Bu (⊥ b)", "relative_intensity": 0, "raman_active": false, "kinetic_energy": "O 49%, Ni 47%"}, {"frequency_cm-1": 119, "symmetry": "Au (∥ b)", "relative_intensity": 0, "raman_active": false, "kinetic_energy": "O 49%, Ni 41%"}, {"frequency_cm-1": 120, "symmetry": "Bg", "relative_intensity": null, "raman_active": true, "kinetic_energy": "O 79%, N 17%", "motion": "shifts NO₃ groups"}, {"frequency_cm-1": 137, "symmetry": "Ag", "relative_intensity": null, "raman_active": true, "kinetic_energy": "O 81%, N 15%", "motion": "shifts NO₃ groups"}, {"frequency_cm-1": 142, "symmetry": "Bg", "relative_intensity": null, "raman_active": true, "kinetic_energy": "O 88%"}, {"frequency_cm-1": 148, "symmetry": "Bg", "relative_intensity": null, "raman_active": true, "kinetic_energy": "O 85%"}, {"frequency_cm-1": 150, "symmetry": "Bu (⊥ b)", "relative_intensity": 0, "raman_active": false, "kinetic_energy": "O 76%"}, {"frequency_cm-1": 154, "symmetry": "Au (∥ b)", "relative_intensity": 0, "raman_active": false, "kinetic_energy": "O 60%, Ni 32%"}, {"frequency_cm-1": 157, "symmetry": "Au (∥ b)", "relative_intensity": 0, "raman_active": false, "kinetic_energy": "O 78%"}, {"frequency_cm-1": 159, "symmetry": "Ag", "relative_intensity": null, "raman_active": true, "kinetic_energy": "O 79%"}, {"frequency_cm-1": 180, "symmetry": "Bu (⊥ b)", "relative_intensity": 5, "raman_active": false, "kinetic_energy": "O 68%"}, {"frequency_cm-1": 183, "symmetry": "Bg", "relative_intensity": null, "raman_active": true, "kinetic_energy": "O 91%"}, {"frequency_cm-1": 191, "symmetry": "Au (∥ b)", "relative_intensity": 0, "raman_active": false, "kinetic_energy": "O 50%, Ni 39%"}, {"frequency_cm-1": 199, "symmetry": "Ag", "relative_intensity": null, "raman_active": true, "kinetic_energy": "O 91%"}, {"frequency_cm-1": 200, "symmetry": "Bu (⊥ b)", "relative_intensity": 1, "raman_active": false, "kinetic_energy": "O 67%, Ni 29%"}, {"frequency_cm-1": 202, "symmetry": "Au (∥ b)", "relative_intensity": 0, "raman_active": false, "kinetic_energy": "O 61%, Ni 28%"}, {"frequency_cm-1": 204, "symmetry": "Bu (⊥ b)", "relative_intensity": 0, "raman_active": false, "kinetic_energy": "O 67%, Ni 18%"}, {"frequency_cm-1": 211, "symmetry": "Bg", "relative_intensity": null, "raman_active": true, "kinetic_energy": "O 77%, H 21%", "motion": "shifts H₂O groups"}, {"frequency_cm-1": 218, "symmetry": "Au (∥ b)", "relative_intensity": 0, "raman_active": false, "kinetic_energy": "O 50%, Ni 39%"}, {"frequency_cm-1": 219, "symmetry": "Ag", "relative_intensity": null, "raman_active": true, "kinetic_energy": "O 86%", "motion": "shifts H₂O groups"}, {"frequency_cm-1": 222, "symmetry": "Bg", "relative_intensity": null, "raman_active": true, "kinetic_energy": "O 90%"}, {"frequency_cm-1": 226, "symmetry": "Ag", "relative_intensity": null, "raman_active": true, "kinetic_energy": "O 82%"}, {"frequency_cm-1": 227, "symmetry": "Au (∥ b)", "relative_intensity": 0, "raman_active": false, "kinetic_energy": "O 77%", "motion": "shifts H₂O groups"}, {"frequency_cm-1": 228, "symmetry": "Bu (⊥ b)", "relative_intensity": 1, "raman_active": false, "kinetic_energy": "O 68%, Ni 19%"}, {"frequency_cm-1": 252, "symmetry": "Bu (⊥ b)", "relative_intensity": 2, "raman_active": false, "kinetic_energy": "O 67%, Ni 21%"}, {"frequency_cm-1": 258, "symmetry": "Bg", "relative_intensity": null, "raman_active": true, "kinetic_energy": "O 83%"}, {"frequency_cm-1": 268, "symmetry": "Au (∥ b)", "relative_intensity": 3, "raman_active": false, "kinetic_energy": "O 64%, Ni 20%", "motion": "shifts NO₃ groups"}, {"frequency_cm-1": 279, "symmetry": "Bu (⊥ b)", "relative_intensity": 8, "raman_active": false, "kinetic_energy": "O 59%, Ni 29%"}, {"frequency_cm-1": 285, "symmetry": "Bg", "relative_intensity": null, "raman_active": true, "kinetic_energy": "O 90%", "motion": "turns NO₃ groups"}, {"frequency_cm-1": 287, "symmetry": "Ag", "relative_intensity": null, "raman_active": true, "kinetic_energy": "O 94%", "motion": "turns NO₃ groups"}, {"frequency_cm-1": 315, "symmetry": "Au (∥ b)", "relative_intensity": 0, "raman_active": false, "kinetic_energy": "O 74%"}, {"frequency_cm-1": 321, "symmetry": "Bu (⊥ b)", "relative_intensity": 4, "raman_active": false, "kinetic_energy": "O 69%, Ni 23%", "motion": "turns NO₃ groups"}, {"frequency_cm-1": 363, "symmetry": "Bg", "relative_intensity": null, "raman_active": true, "kinetic_energy": "H 70%, O 29%", "motion": "turns H₂O groups"}, {"frequency_cm-1": 366, "symmetry": "Ag", "relative_intensity": null, "raman_active": true, "kinetic_energy": "H 77%, O 23%", "motion": "turns H₂O groups"}, {"frequency_cm-1": 367, "symmetry": "Bu (⊥ b)", "relative_intensity": 16, "raman_active": false, "kinetic_energy": "H 67%, O 27%", "motion": "turns H₂O groups"}, {"frequency_cm-1": 372, "symmetry": "Au (∥ b)", "relative_intensity": 3, "raman_active": false, "kinetic_energy": "H 65%, O 24%", "motion": "turns H₂O groups"}, {"frequency_cm-1": 381, "symmetry": "Bg", "relative_intensity": null, "raman_active": true, "kinetic_energy": "O 86%", "motion": "shifts H₂O groups"}, {"frequency_cm-1": 393, "symmetry": "Ag", "relative_intensity": null, "raman_active": true, "kinetic_energy": "O 91%", "motion": "shifts H₂O groups"}, {"frequency_cm-1": 438, "symmetry": "Au (∥ b)", "relative_intensity": 1, "raman_active": false, "kinetic_energy": "O 62%, Ni 30%", "motion": "shifts H₂O groups"}, {"frequency_cm-1": 440, "symmetry": "Bu (⊥ b)", "relative_intensity": 2, "raman_active": false, "kinetic_energy": "O 64%, Ni 29%", "motion": "shifts H₂O groups"}, {"frequency_cm-1": 709, "symmetry": "Bg", "relative_intensity": null, "raman_active": true, "kinetic_energy": "H 74%, O 22%", "motion": "turns H₂O groups"}, {"frequency_cm-1": 712, "symmetry": "Bu (⊥ b)", "relative_intensity": 20, "raman_active": false, "kinetic_energy": "H 86%", "motion": "turns H₂O groups"}, {"frequency_cm-1": 718, "symmetry": "Au (∥ b)", "relative_intensity": 26, "raman_active": false, "kinetic_energy": "H 86%", "motion": "turns H₂O groups"}, {"frequency_cm-1": 718, "symmetry": "Ag", "relative_intensity": null, "raman_active": true, "kinetic_energy": "H 91%", "motion": "turns H₂O groups"}, {"frequency_cm-1": 739, "symmetry": "Au (∥ b)", "relative_intensity": 5, "raman_active": false, "kinetic_energy": "H 63%, O 33%", "motion": "turns H₂O groups"}, {"frequency_cm-1": 745, "symmetry": "Bu (⊥ b)", "relative_intensity": 2, "raman_active": false, "kinetic_energy": "H 73%, O 23%", "motion": "turns H₂O groups"}, {"frequency_cm-1": 747, "symmetry": "Ag", "relative_intensity": null, "raman_active": true, "kinetic_energy": "O 85%", "motion": "bends NO₃ groups"}, {"frequency_cm-1": 752, "symmetry": "Au (∥ b)", "relative_intensity": 0, "raman_active": false, "kinetic_energy": "O 72%", "motion": "bends NO₃ groups"}, {"frequency_cm-1": 754, "symmetry": "Bg", "relative_intensity": null, "raman_active": true, "kinetic_energy": "O 78%, H 17%", "motion": "bends NO₃ groups"}, {"frequency_cm-1": 757, "symmetry": "Bu (⊥ b)", "relative_intensity": 3, "raman_active": false, "kinetic_energy": "O 78%", "motion": "bends NO₃ groups"}, {"frequency_cm-1": 759, "symmetry": "Ag", "relative_intensity": null, "raman_active": true, "kinetic_energy": "O 92%", "motion": "bends NO₃ groups"}, {"frequency_cm-1": 764, "symmetry": "Bg", "relative_intensity": null, "raman_active": true, "kinetic_energy": "O 91%", "motion": "bends NO₃ groups"}, {"frequency_cm-1": 765, "symmetry": "Au (∥ b)", "relative_intensity": 0, "raman_active": false, "kinetic_energy": "O 85%", "motion": "bends NO₃ groups"}, {"frequency_cm-1": 769, "symmetry": "Bu (⊥ b)", "relative_intensity": 0, "raman_active": false, "kinetic_energy": "O 86%", "motion": "bends NO₃ groups"}, {"frequency_cm-1": 778, "symmetry": "Bg", "relative_intensity": null, "raman_active": true, "kinetic_energy": "H 61%, N 27%", "motion": "turns H₂O groups"}, {"frequency_cm-1": 780, "symmetry": "Ag", "relative_intensity": null, "raman_active": true, "kinetic_energy": "H 80%", "motion": "turns H₂O groups"}, {"frequency_cm-1": 797, "symmetry": "Bu (⊥ b)", "relative_intensity": 1, "raman_active": false, "kinetic_energy": "N 71%, O 29%", "motion": "bends NO₃ groups"}, {"frequency_cm-1": 799, "symmetry": "Ag", "relative_intensity": null, "raman_active": true, "kinetic_energy": "N 66%, O 28%", "motion": "bends NO₃ groups"}, {"frequency_cm-1": 800, "symmetry": "Au (∥ b)", "relative_intensity": 1, "raman_active": false, "kinetic_energy": "N 68%, O 26%", "motion": "bends NO₃ groups"}, {"frequency_cm-1": 811, "symmetry": "Bg", "relative_intensity": null, "raman_active": true, "kinetic_energy": "N 44%, H 34%, O 22%", "motion": "bends NO₃ groups"}, {"frequency_cm-1": 1069, "symmetry": "Bg", "relative_intensity": null, "raman_active": true, "kinetic_energy": "O 97%", "motion": "stretches N–O symmetrically"}, {"frequency_cm-1": 1070, "symmetry": "Bu (⊥ b)", "relative_intensity": 4, "raman_active": false, "kinetic_energy": "O 96%", "motion": "stretches N–O symmetrically"}, {"frequency_cm-1": 1072, "symmetry": "Ag", "relative_intensity": null, "raman_active": true, "kinetic_energy": "O 97%", "motion": "stretches N–O symmetrically"}, {"frequency_cm-1": 1072, "symmetry": "Au (∥ b)", "relative_intensity": 0, "raman_active": false, "kinetic_energy": "O 97%", "motion": "stretches N–O symmetrically"}, {"frequency_cm-1": 1280, "symmetry": "Bu (⊥ b)", "relative_intensity": 100, "raman_active": false, "kinetic_energy": "N 71%, O 27%", "motion": "stretches N–O antisymmetrically"}, {"frequency_cm-1": 1295, "symmetry": "Ag", "relative_intensity": null, "raman_active": true, "kinetic_energy": "N 72%, O 26%", "motion": "stretches N–O antisymmetrically"}, {"frequency_cm-1": 1320, "symmetry": "Au (∥ b)", "relative_intensity": 18, "raman_active": false, "kinetic_energy": "N 71%, O 26%", "motion": "stretches N–O antisymmetrically"}, {"frequency_cm-1": 1345, "symmetry": "Bg", "relative_intensity": null, "raman_active": true, "kinetic_energy": "N 69%, O 28%", "motion": "stretches N–O antisymmetrically"}, {"frequency_cm-1": 1475, "symmetry": "Bg", "relative_intensity": null, "raman_active": true, "kinetic_energy": "N 60%, O 30%", "motion": "stretches N–O antisymmetrically"}, {"frequency_cm-1": 1477, "symmetry": "Bu (⊥ b)", "relative_intensity": 70, "raman_active": false, "kinetic_energy": "N 66%, O 32%", "motion": "stretches N–O antisymmetrically"}, {"frequency_cm-1": 1484, "symmetry": "Au (∥ b)", "relative_intensity": 7, "raman_active": false, "kinetic_energy": "N 52%, O 26%, H 22%", "motion": "stretches N–O antisymmetrically"}, {"frequency_cm-1": 1506, "symmetry": "Ag", "relative_intensity": null, "raman_active": true, "kinetic_energy": "N 57%, O 28%", "motion": "stretches N–O antisymmetrically"}, {"frequency_cm-1": 1602, "symmetry": "Bu (⊥ b)", "relative_intensity": 16, "raman_active": false, "kinetic_energy": "H 90%", "motion": "bends H₂O groups"}, {"frequency_cm-1": 1622, "symmetry": "Ag", "relative_intensity": null, "raman_active": true, "kinetic_energy": "H 78%", "motion": "bends H₂O groups"}, {"frequency_cm-1": 1631, "symmetry": "Bg", "relative_intensity": null, "raman_active": true, "kinetic_energy": "H 80%", "motion": "bends H₂O groups"}, {"frequency_cm-1": 1660, "symmetry": "Au (∥ b)", "relative_intensity": 0, "raman_active": false, "kinetic_energy": "H 70%, N 18%", "motion": "bends H₂O groups"}, {"frequency_cm-1": 3562, "symmetry": "Ag", "relative_intensity": null, "raman_active": true, "kinetic_energy": "H 95%", "motion": "stretches O–H"}, {"frequency_cm-1": 3563, "symmetry": "Bg", "relative_intensity": null, "raman_active": true, "kinetic_energy": "H 95%", "motion": "stretches O–H"}, {"frequency_cm-1": 3565, "symmetry": "Au (∥ b)", "relative_intensity": 0, "raman_active": false, "kinetic_energy": "H 95%", "motion": "stretches O–H"}, {"frequency_cm-1": 3567, "symmetry": "Bu (⊥ b)", "relative_intensity": 78, "raman_active": false, "kinetic_energy": "H 95%", "motion": "stretches O–H"}, {"frequency_cm-1": 3665, "symmetry": "Bu (⊥ b)", "relative_intensity": 37, "raman_active": false, "kinetic_energy": "H 94%", "motion": "stretches O–H"}, {"frequency_cm-1": 3665, "symmetry": "Ag", "relative_intensity": null, "raman_active": true, "kinetic_energy": "H 94%", "motion": "stretches O–H"}, {"frequency_cm-1": 3670, "symmetry": "Au (∥ b)", "relative_intensity": 7, "raman_active": false, "kinetic_energy": "H 94%", "motion": "stretches O–H"}, {"frequency_cm-1": 3670, "symmetry": "Bg", "relative_intensity": null, "raman_active": true, "kinetic_energy": "H 94%", "motion": "stretches O–H"}]}, "ground_state": {"method": "r²SCAN+U+rVV10", "program": "dft", "energy_above_hull_meV_per_atom": 0, "magnetic_order": "ferromagnetic", "kind_of_order_is_decided_in_this_method": false}, "notes_on_the_results": {"notes": ["The Born charges, as means over directions and each element's atoms, are 2.08 for Ni, 2.06 for N, 0.56 for H and −1.06 for O. A line's dipole needn't follow from the mean Born charges, since their principal values run from 0.32 to 3.12 for N, from 0.35 to 0.97 for H and from −2.19 to −0.29 for O.", "The remaining notes are on the crystal's structure and ground state.", "The magnetic order is undecided, since the lowest states are too close to rank with confidence.", "The gap depends on the order: in r²SCAN+U+rVV10 and on the same k-points, another state, with opposed spins and no net moment, has a gap that is 0.10 eV wider."]}, "run_times": {"this_property": ["r²SCAN+U+rVV10 finite-difference Γ-point phonons with their ground state (30 atoms, 36 k-points, spin-polarised): 7.2 min on 16 vCPUs (AMD EPYC).", "r²SCAN+U+rVV10 single point with Berry-phase polarisation, 46 runs (30 atoms, 48 k-points, spin-polarised): 10 to 20 s each on 16 vCPUs, summing to 12 min.", "HSE06 single point (30 atoms, 12 k-points, spin-polarised): 24 s on 16 vCPUs (AMD EPYC).", "HSE06 DFPT permittivity and Born charges with their ground state (30 atoms, 12 k-points, further k-points of its own for the field's response, spin-polarised): 4.8 min on 16 vCPUs (AMD EPYC).", "Together these used 6.5 vCPU-hours."]}}